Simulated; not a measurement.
{"material": "amorphous SiO₂/largely crystalline HfO₂ with an oxide layer of Na", "family": "dipole layers between amorphous silica and largely crystalline hafnia", "design": {"dopant": "Na", "codopant": null, "share": 50}, "added_cations_1e14_per_cm2": {"Na": 7.26}, "method": "Learned potentials made this structure. NEP89 quenched the two films, and PET-MAD relaxed them, and then, with every mass set to 25 u, melted the middle of the stack at 5000 K, held it at 3200 K for 4.5 ps, cooled it to 1400 K in 9 ps and then to 100 K, and relaxed it. r²SCAN at 500 eV (PAW, Γ point, dipole correction) then relaxed it for up to 12 steps, towards 0.12 eV/Å. Atoms tagged 0 stayed where the potentials put them, and those tagged 2 moved as one body. The undoped stacks' and crystalline oxides' values were calculated beforehand in the DFT code, with the same PAW files. A threshold shift is the vacuum step of a blank, which is the same stack with a layer of HfO₂, less this stack's.", "check_against_measurements": "This method missed its check: for six elements, differences between mean shifts were 0.32 V off, where 0.25 was allowed and predicting no change gives 0.44. That supports a large change's direction, and not its size. The other quantities are unchecked. No measured shift was compared for Na.", "limits": "There is no silicon channel, gate metal or fixed charge, and the layer was put at the interface by hand. The potentials have no explicit long-range electrostatics. PET-MAD's energies favour large dipoles more than r²SCAN's do, so it probably exaggerates differences between layers. The slab's free faces can set its gap. The melt's height is fixed by an assumed volume for each oxide, which the added thickness mostly repeats.", "note": "This is one small glass. Its step scatters from glass to glass by 0.6 to 1.2 V, depending on the layer, so only the mean of many is a prediction. A state's shares are as the DFT code divides it among the atoms, and another division would give other shares.", "zero_of_the_shifts": "The blank only adds HfO₂ to HfO₂, which should shift nothing, yet its vacuum step lies 0.26 ± 0.05 V from that of the stack with no layer, for an unknown cause. So the zero of these shifts is unsure by about that much, and those from the blank were mostly more negative than the measured ones.", "threshold_shift_of_all_cells_V": {"mean": -1.595, "standard_error": 0.097, "cells": 127, "mean_from_the_stack_with_no_layer": -1.33}, "r2SCAN": {"vacuum_step_hafnia_less_silica_eV": 2.528, "slab_gap_eV": 1.751, "highest_filled_state_shares": {"Si": 0.0, "O": 0.95, "Hf": 0.05, "Na": 0.0}, "lowest_empty_state_shares": {"Si": 0.32, "O": 0.63, "Hf": 0.0, "Na": 0.04}, "threshold_shift_V": -3.769, "largest_force_left_eV_per_angstrom": 0.114, "dopants": {"Na": {"effective_coordination_number": 3.9, "oxygen_bond_angstrom": 2.374, "share_of_its_oxygens_on_Si": 0.76, "share_of_its_oxygens_on_Hf": 0.34}}, "Si_O_Si_bridges": 45, "oxygens_on_one_Si": 7, "O_O_bonds": 0}, "structure_from_the_learned_potentials": {"cell_angstrom": [10.5, 10.5, 28.0], "elements": "Si Si O O O O Si Si O Si Si Si O O Si O O O O O Si Si Si O Si Si O O Si Si O Si O O O O O Si Si O O O O O O O O O O O Si O Si O O O Si O O O Si O O O O O O O O Si Si O O O O O Hf Hf Hf O O O Hf O O O O O Hf O Hf O Hf O O O O Hf O O Hf O Hf Hf Hf O O Hf Hf O Hf O O O O O Hf O O O O O Hf Hf Hf O Hf O Hf O O O O O O Hf O O O O O Hf O Hf Na Na Na Na O O Na Na O Na Na O", "tags": "111011101000100000101010100111110001000011100110010010100101111001100101112111111212122221212121122212221112112222121112212121122211112222221121111111111111", "positions_angstrom": [[2.847, 3.058, 14.014], [7.976, 1.16, 9.224], [2.241, 5.73, 9.47], [2.651, 1.291, 7.218], [6.025, 7.491, 12.147], [8.287, 9.102, 12.051], [4.419, 7.221, 11.801], [8.625, 1.405, 6.109], [10.217, 4.438, 11.389], [2.862, 2.906, 7.149], [1.826, 6.92, 8.502], [10.411, 3.842, 6.059], [1.571, 5.772, 12.655], [6.499, 3.457, 7.382], [7.624, 4.631, 7.426], [4.256, 3.054, 6.228], [7.015, 5.874, 6.602], [8.949, 10.359, 5.686], [8.955, 4.479, 13.727], [7.37, 8.236, 5.561], [8.232, 0.228, 12.137], [3.783, 0.12, 7.256], [3.457, 4.68, 10.015], [3.461, 9.398, 6.225], [7.556, 7.701, 11.639], [7.291, 8.768, 8.767], [8.755, 1.414, 7.752], [7.245, 2.156, 15.078], [7.534, 0.749, 14.369], [6.839, 4.027, 10.007], [6.813, 0.736, 12.768], [2.68, 5.987, 13.856], [2.096, 7.242, 5.356], [6.136, 8.044, 7.877], [7.091, 1.838, 5.623], [3.508, 4.585, 13.976], [9.135, 4.276, 6.972], [0.604, 6.722, 5.843], [6.324, 7.329, 6.413], [3.176, 3.6, 8.607], [4.0, 2.133, 13.436], [9.042, 0.672, 13.509], [5.241, 4.272, 9.756], [7.843, 4.937, 8.99], [9.776, 2.42, 5.477], [7.507, 7.84, 10.024], [1.648, 8.33, 9.277], [1.421, 3.504, 6.642], [3.222, 7.095, 7.678], [7.135, 2.441, 9.668], [3.409, 7.758, 6.2], [8.639, 8.682, 7.808], [8.835, 4.898, 12.228], [4.869, 7.239, 5.692], [3.898, 8.428, 10.848], [10.0, 7.893, 5.578], [8.78, 8.806, 6.159], [2.043, 10.385, 10.758], [7.026, 10.352, 9.015], [8.569, 6.525, 12.027], [1.24, 4.324, 11.98], [3.736, 7.168, 13.308], [2.488, 3.804, 11.02], [5.224, 0.85, 7.032], [3.758, 9.966, 8.717], [1.401, 3.161, 13.115], [4.106, 5.823, 11.106], [0.204, 5.249, 5.222], [0.657, 6.54, 7.46], [2.857, 9.33, 9.95], [5.748, 2.313, 6.51], [8.795, 0.734, 10.638], [2.215, 2.536, 15.375], [6.213, 2.597, 19.06], [7.901, 2.576, 22.772], [8.633, 0.831, 17.014], [7.453, 6.057, 17.532], [4.773, 4.333, 18.604], [4.802, 7.858, 18.611], [3.442, 7.978, 17.006], [3.408, 0.727, 17.093], [2.651, 6.08, 22.766], [10.024, 7.821, 18.616], [10.343, 2.578, 22.715], [0.918, 2.609, 19.07], [7.903, 6.074, 22.767], [2.644, 9.579, 22.77], [10.296, 7.831, 20.758], [9.047, 7.827, 22.345], [0.918, 9.583, 19.157], [6.46, 9.575, 21.245], [0.846, 4.383, 17.08], [9.048, 0.824, 22.347], [0.955, 6.078, 19.056], [7.574, 4.322, 20.955], [6.198, 6.086, 19.118], [8.626, 7.724, 17.017], [3.795, 0.826, 22.345], [5.047, 0.825, 20.76], [7.576, 0.823, 20.959], [2.201, 2.595, 17.39], [5.047, 7.824, 20.758], [3.795, 7.828, 22.342], [3.797, 4.327, 22.347], [10.004, 0.837, 18.594], [6.221, 9.541, 19.021], [0.914, 0.775, 17.18], [1.211, 6.08, 21.239], [7.459, 9.581, 17.284], [3.69, 6.144, 18.808], [6.461, 6.074, 21.244], [7.575, 7.827, 20.957], [5.047, 4.326, 20.762], [10.298, 0.826, 20.759], [8.917, 9.562, 18.768], [10.344, 6.079, 22.712], [2.211, 6.117, 17.34], [6.112, 0.851, 17.176], [3.682, 2.562, 18.844], [2.325, 7.831, 20.951], [2.326, 0.83, 20.954], [3.651, 9.568, 19.007], [6.46, 2.572, 21.245], [7.418, 2.578, 17.31], [1.208, 9.58, 21.24], [8.895, 2.602, 18.762], [4.79, 0.824, 18.663], [10.339, 9.58, 22.714], [1.212, 2.579, 21.242], [2.65, 2.579, 22.771], [8.637, 4.414, 16.983], [0.922, 7.907, 17.19], [8.906, 6.062, 18.941], [6.145, 4.363, 17.106], [5.086, 9.575, 22.712], [9.048, 4.324, 22.342], [5.092, 2.575, 22.719], [5.093, 6.079, 22.718], [7.896, 9.576, 22.778], [2.326, 4.329, 20.955], [3.35, 4.357, 17.126], [10.048, 4.328, 18.606], [10.298, 4.325, 20.757], [2.191, 9.589, 17.586], [4.678, 5.136, 7.517], [6.056, 3.389, 13.484], [3.072, 1.605, 11.502], [0.026, 9.543, 10.46], [7.443, 4.264, 11.498], [1.986, 6.326, 15.233], [4.728, 1.114, 15.318], [10.12, 5.617, 15.33], [7.105, 9.908, 15.142], [10.147, 2.545, 14.588], [5.003, 8.022, 15.17], [6.143, 7.748, 17.059]]}, "structure_after_r2SCAN": {"cell_angstrom": [10.5, 10.5, 28.0], "elements": "Si Si O O O O Si Si O Si Si Si O O Si O O O O O Si Si Si O Si Si O O Si Si O Si O O O O O Si Si O O O O O O O O O O O Si O Si O O O Si O O O Si O O O O O O O O Si Si O O O O O Hf Hf Hf O O O Hf O O O O O Hf O Hf O Hf O O O O Hf O O Hf O Hf Hf Hf O O Hf Hf O Hf O O O O O Hf O O O O O Hf Hf Hf O Hf O Hf O O O O O O Hf O O O O O Hf O Hf Na Na Na Na O O Na Na O Na Na O", "tags": "111011101000100000101010100111110001000011100110010010100101111001100101112111111212122221212121122212221112112222121112212121122211112222221121111111111111", "positions_angstrom": [[2.642, 3.155, 13.983], [7.993, 1.153, 9.242], [2.273, 5.738, 9.453], [2.651, 1.291, 7.218], [5.999, 7.489, 12.143], [8.242, 9.144, 12.067], [4.406, 7.208, 11.778], [8.625, 1.405, 6.109], [10.15, 4.501, 11.249], [2.862, 2.906, 7.149], [1.826, 6.92, 8.502], [10.411, 3.842, 6.059], [1.491, 5.855, 12.496], [6.499, 3.457, 7.382], [7.624, 4.631, 7.426], [4.256, 3.054, 6.228], [7.015, 5.874, 6.602], [8.949, 10.359, 5.686], [9.017, 4.522, 13.668], [7.37, 8.236, 5.561], [8.145, 0.288, 12.118], [3.783, 0.12, 7.256], [3.462, 4.672, 10.03], [3.461, 9.398, 6.225], [7.528, 7.736, 11.648], [7.291, 8.768, 8.767], [8.755, 1.414, 7.752], [6.981, 2.365, 14.894], [7.313, 0.94, 14.264], [6.836, 4.023, 10.013], [6.692, 0.815, 12.604], [2.524, 6.093, 13.771], [2.096, 7.242, 5.356], [6.136, 8.044, 7.877], [7.091, 1.838, 5.623], [3.325, 4.679, 13.914], [9.135, 4.276, 6.972], [0.604, 6.722, 5.843], [6.324, 7.329, 6.413], [3.176, 3.6, 8.607], [3.81, 2.219, 13.457], [8.881, 0.781, 13.501], [5.238, 4.255, 9.728], [7.843, 4.937, 8.99], [9.776, 2.42, 5.477], [7.475, 7.849, 10.029], [1.635, 8.331, 9.264], [1.421, 3.504, 6.642], [3.222, 7.095, 7.678], [7.146, 2.447, 9.65], [3.409, 7.758, 6.2], [8.639, 8.682, 7.808], [8.822, 4.934, 12.185], [4.869, 7.239, 5.692], [3.921, 8.357, 10.743], [10.0, 7.893, 5.578], [8.78, 8.806, 6.159], [2.077, 10.309, 10.84], [7.026, 10.352, 9.015], [8.563, 6.573, 12.01], [1.156, 4.377, 11.882], [3.642, 7.23, 13.23], [2.436, 3.814, 10.974], [5.224, 0.85, 7.032], [3.758, 9.966, 8.717], [1.259, 3.216, 13.002], [4.133, 5.779, 11.124], [0.204, 5.249, 5.222], [0.657, 6.54, 7.46], [2.858, 9.304, 9.941], [5.748, 2.313, 6.51], [8.801, 0.74, 10.637], [1.912, 2.737, 15.312], [5.957, 2.881, 18.922], [7.633, 2.848, 22.651], [8.406, 1.099, 16.847], [7.212, 6.328, 17.425], [4.536, 4.6, 18.484], [4.547, 8.125, 18.501], [3.2, 8.245, 16.872], [3.169, 0.997, 16.991], [2.383, 6.353, 22.644], [9.78, 8.087, 18.494], [10.074, 2.851, 22.593], [0.649, 2.873, 18.95], [7.635, 6.347, 22.646], [2.376, 9.852, 22.648], [10.028, 8.104, 20.637], [8.779, 8.1, 22.223], [0.647, 9.844, 19.017], [6.192, 9.848, 21.123], [0.608, 4.642, 16.977], [8.78, 1.097, 22.225], [0.69, 6.348, 18.925], [7.305, 4.595, 20.834], [5.928, 6.346, 18.982], [8.392, 7.983, 16.891], [3.526, 1.099, 22.224], [4.778, 1.098, 20.639], [7.308, 1.096, 20.837], [1.963, 2.858, 17.333], [4.779, 8.097, 20.636], [3.526, 8.101, 22.22], [3.529, 4.6, 22.225], [9.751, 1.098, 18.471], [5.954, 9.807, 18.896], [0.663, 1.044, 17.056], [0.943, 6.353, 21.117], [7.208, 9.836, 17.187], [3.425, 6.413, 18.684], [6.193, 6.347, 21.122], [7.306, 8.099, 20.835], [4.778, 4.598, 20.64], [10.03, 1.099, 20.638], [8.651, 9.833, 18.64], [10.075, 6.352, 22.59], [1.964, 6.375, 17.247], [5.888, 1.113, 17.076], [3.433, 2.83, 18.756], [2.056, 8.103, 20.829], [2.058, 1.102, 20.832], [3.384, 9.826, 18.89], [6.192, 2.845, 21.124], [7.173, 2.844, 17.204], [0.94, 9.853, 21.118], [8.632, 2.859, 18.635], [4.541, 1.086, 18.557], [10.07, 9.853, 22.593], [0.943, 2.851, 21.12], [2.381, 2.852, 22.649], [8.398, 4.682, 16.864], [0.681, 8.155, 17.055], [8.644, 6.332, 18.83], [5.901, 4.626, 16.956], [4.817, 9.848, 22.591], [8.78, 4.596, 22.221], [4.823, 2.848, 22.597], [4.825, 6.352, 22.596], [7.628, 9.848, 22.656], [2.057, 4.601, 20.834], [3.114, 4.609, 17.008], [9.789, 4.594, 18.499], [10.029, 4.597, 20.635], [1.944, 9.853, 17.469], [4.697, 5.141, 7.571], [5.692, 3.717, 13.626], [2.97, 1.622, 11.538], [0.16, 9.247, 11.213], [7.407, 4.317, 11.492], [1.776, 6.523, 15.08], [4.57, 1.178, 15.264], [9.914, 5.799, 15.294], [6.813, 10.121, 15.026], [10.05, 2.613, 14.744], [4.721, 8.292, 15.116], [5.905, 8.021, 16.949]]}, "run_times": ["melt and quench of 2 cells with the learned potential PET-MAD, 64 runs (156 atoms): 2,113 to 5,849 s each on 4 vCPUs (AMD EPYC, Intel Xeon).", "r²SCAN relaxation, 127 runs (156 atoms): 108 to 734 s each on 16 vCPUs (AMD EPYC, Intel Xeon).", "HSE06 single point, 4 runs (156 atoms): 373 to 751 s each on 16 vCPUs (AMD EPYC, Intel Xeon)."]}